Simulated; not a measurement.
{"formula": "PrCuSn", "space_group": "P6_3/mmc", "property": "Seebeck coefficient against doping and temperature", "of": {"carriers": "electrons"}, "method": {"name": "Boltzmann equation at a constant relaxation time, on r²SCAN's bands with spin–orbit coupling", "program": "VASP 6.6.1 and BoltzTraP2 26.3.1", "known_error": "In our tests on six undoped semimetals at 300 K, it had the wrong sign in four, and missed the measured coefficients by 9 to 177 μV/K. In later tests with our DFT code on ScAs and WSi₂, whose bands overlap by over 1 eV, it had the right signs, and missed their small coefficients by up to 7 μV/K. Our only test on a doped crystal whose bands overlap by over 0.1 eV in r²SCAN was Cu₃SbSe₄, which is really a semiconductor, and there it missed measured coefficients by up to 340 μV/K."}, "notes": ["The bands are VASP's, with its own PAW files, since our DFT code can't give spin–orbit coupling with the PAW files that we made to hold 4f in the core. So their gap without the coupling can differ from the ground state's.", "Each mass is that of one parabolic band with as many electrons and the same conductivity or Seebeck coefficient. Those are of the electrons alone, and count the undoped crystal's own among them.", "The values without an axis are for grains of all orientations side by side.", "While one sign of carrier conducts, the coefficient depends on how the relaxation time changes with energy, and not on its length. The second set of values has scattering in proportion to the density of states, which in doped crystals missed measurements by more, nearly always falling short, and sometimes had the wrong sign. Among undoped semimetals it had the measured sign in CoSi, NbP, NbAs, TaAs and ScAs, but on r²SCAN's bands not in Fe₂VAl.", "Doping only moves the Fermi level in the static crystal's bands, which is crude at 10²¹ per cm³. Phonon drag and polarons are left out, and whether the crystal can be so doped or so heated isn't calculated.", "The remaining notes are on the crystal's structure and ground state.", "Pr is calculated as trivalent, with its 4f electrons held in the core, so their moment and levels are left out. Its PAW file is pslibrary's, regenerated with an added f projector that was set by agreement with VASP.", "The ground state's values with spin–orbit coupling are our DFT code's without it, plus the changes that VASP finds in r²SCAN, since our DFT code can't add it with our PAW files that hold 4f electrons in the core."], "caution": "Some of these results are doubtful; see the notes after them.", "values": {"net_doping_per_cm3": [1e+18, 1e+19, 1e+20, 1e+21], "seebeck_coefficient_microvolt_per_K": {"300 K": [-6, -6, -6, -8], "600 K": [-14, -14, -14, -19], "900 K": [-21, -21, -22, -28]}, "seebeck_coefficient_with_scattering_by_density_of_states_microvolt_per_K": {"300 K": [21, 21, 23, 36], "600 K": [32, 33, 35, 50], "900 K": [34, 34, 36, 49]}, "seebeck_coefficient_by_axis_microvolt_per_K": {"a": {"300 K": [-8, -8, -8, -8], "600 K": [-17, -17, -17, -16], "900 K": [-22, -22, -22, -22]}, "c": {"300 K": [10, 10, 10, -7], "600 K": [2, 2, -1, -36], "900 K": [-16, -16, -20, -53]}}, "conductivity_over_relaxation_time_1e18_per_ohm_m_s": {"300 K": [130, 130, 140, 140], "600 K": [130, 130, 140, 140], "900 K": [130, 130, 140, 150]}, "conductivity_over_relaxation_time_by_axis_1e18_per_ohm_m_s": {"a": {"300 K": [170, 170, 170, 190], "600 K": [170, 170, 170, 190], "900 K": [170, 170, 170, 180]}, "c": {"300 K": [58, 58, 57, 52], "600 K": [61, 61, 61, 63], "900 K": [69, 69, 69, 74]}}, "undoped_seebeck_coefficient_microvolt_per_K": {"300 K": -6, "600 K": -14, "900 K": -21}, "undoped_seebeck_coefficient_with_scattering_by_density_of_states_microvolt_per_K": {"300 K": 21, "600 K": 32, "900 K": 34}, "undoped_seebeck_coefficient_by_axis_microvolt_per_K": {"a": {"300 K": -8, "600 K": -17, "900 K": -22}, "c": {"300 K": 10, "600 K": 2, "900 K": -16}}, "undoped_conductivity_over_relaxation_time_1e18_per_ohm_m_s": {"300 K": 130, "600 K": 130, "900 K": 130}, "undoped_conductivity_over_relaxation_time_by_axis_1e18_per_ohm_m_s": {"a": {"300 K": 170, "600 K": 170, "900 K": 170}, "c": {"300 K": 58, "600 K": 61, "900 K": 69}}, "undoped_carriers_of_each_sign_per_cm3": {"300 K": 7.9e+20, "600 K": 8.7e+20, "900 K": 1e+21}, "fermi_level_above_the_conduction_band_bottom_eV": {"300 K": [0.27, 0.27, 0.28, 0.35], "600 K": [0.26, 0.26, 0.27, 0.33], "900 K": [0.23, 0.23, 0.24, 0.31]}, "conductivity_mass_in_electron_masses": {"300 K": [0.32, 0.33, 0.34, 0.48], "600 K": [0.38, 0.38, 0.39, 0.52], "900 K": [0.46, 0.46, 0.47, 0.59]}, "seebeck_mass_in_electron_masses": {"300 K": [0.85, 0.85, 0.85, 1.0], "600 K": [1.0, 1.0, 1.0, 1.3], "900 K": [1.2, 1.2, 1.2, 1.4]}, "highest_power_factor_over_relaxation_time_1e10_W_per_m_K2_s": {"300 K": 0.96, "600 K": 5.2, "900 K": 11}, "doping_at_that_power_factor_per_cm3": {"300 K": 1e+21, "600 K": 1e+21, "900 K": 1e+21}, "seebeck_coefficient_at_that_power_factor_microvolt_per_K": {"300 K": -8, "600 K": -19, "900 K": -28}, "overlap_of_these_bands_eV": 1.18}, "structure": {"cell": {"a": 4.532, "c": 8.159}, "sites": [["Pr", "2a", 0, 0, 0], ["Cu", "2c", "1/3", "2/3", 0.25], ["Sn", "2d", "1/3", "2/3", 0.75]], "relaxed_in": "r²SCAN", "starting_structure": "a calculated one from the Materials Project"}, "ground_state": {"method": "r²SCAN", "program": "our DFT code", "energy_above_hull_meV_per_atom": 0, "magnetic_order_without_4f_moments": "none"}, "notes_on_the_results": {"notes": ["The undoped crystal's own electrons and holes change the coefficient by 10 μV/K or more up to 10²¹ per cm³ at 300 K, up to 10²¹ at 600 K and up to 10²¹ at 900 K, and the second set's often at heavier doping and lower temperature too. Those values hang on the overlap, and on giving electrons and holes the same relaxation time. r²SCAN can close a real gap. In our DFT code and without spin–orbit coupling, HSE06 gives these bands no gap.", "The bands have an overlap of 1.18 eV, against an overlap of 1.18 eV without spin–orbit coupling. A narrow gap or an overlap can change much with the method, and these results with it. The 4f electrons of Pr are held in the core. That leaves out their moments, which would scatter the carriers, and their levels, which may lie in the gap and trap them.", "Within 0.3 eV of their bottom, the conduction bands have minima at M (3 valleys). Valleys with a barrier of under 15 meV between them count as one.", "BoltzTraP2 interpolated the bands from 678 k-points that symmetry leaves distinct, and misses further points in and around the overlap by about 5 meV.", "If the real crystal has a gap, even HSE06 may leave it too narrow or closed, since the structure was relaxed without one, which can move the bonds that set it.", "The undoped values hang on the overlap, and the coefficient above all on the assumption that electrons and holes have the same relaxation time. At 300, 600 and 900 K the two sets disagree even in its sign, so the bands alone don't settle it.", "The highest power factor is sought among the dopings of 10¹⁷ to 10²¹ per cm³ that give the coefficient the carriers' own sign, and leave the Fermi level within 0.5 eV of the overlap. At 300, 600 and 900 K it is still rising at one of those limits. At 300, 600 and 900 K its coefficient is under 100 μV/K in size, so the carriers' own conduction of heat would leave a poor thermoelectric."]}, "run_times": {"this_property": ["VASP, r²SCAN single point, 2 runs (6 atoms): 40 s (48 k-points, light settings) and 2.5 min (405 k-points) on 4 vCPUs (AMD EPYC).", "VASP, r²SCAN single point with band energies (6 atoms, 405 k-points, bands at 90 k-points): 1.7 min on 16 vCPUs (AMD EPYC).", "VASP, r²SCAN+SOC single point with band energies, 4 runs (6 atoms, 405 k-points): from 14 min (bands at 30 k-points) to 43 min (bands at 182 k-points) on 16 vCPUs, summing to 2.1 h.", "BoltzTraP2, band interpolation and Boltzmann transport (6 atoms, 22 bands, 678 irreducible k-points): 46 s on 4 vCPUs (AMD EPYC).", "BoltzTraP2, band interpolation and search for valleys (6 atoms, 22 bands, 678 irreducible k-points): 33 s on 4 vCPUs (AMD EPYC).", "Together these used 35 vCPU-hours."]}}